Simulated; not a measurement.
{"formula": "Mg5Pd6Bi", "space_group": "Cmmm", "property": "Bader charges", "method": {"name": "r²SCAN, with Bader's analysis of the density", "program": "our DFT code", "known_error": "In our tests on over 100 crystals, our DFT code's and VASP's mean charges of an element differed by 0.01 e in the median, and by about 0.3 e at most, in perchlorates, where our DFT code's match a calculation with all the electrons."}, "notes": ["Sites are numbered by element in the order of the structure's list, and are given only where an element's atoms differ by 0.05 e or more.", "A Bader charge is not an oxidation state: in a salt it's usually smaller, and in an alloy it also counts how the atoms share the space.", "Our own script averages the atoms' charges, and gives any maximum of the density on a bond between two like atoms of a non-metal or metalloid to those atoms.", "Electrons between the atoms, as in an electride, count as an atom's unless the density has a maximum there.", "The values leave out spin–orbit coupling."], "values": {"mean_charges_e": {"Mg": 1.59, "Pd": -1.34, "Bi": 0.07}, "charges_of_unlike_sites_e": {"Pd1": -1.25, "Pd2": -1.38}, "mean_basin_volumes_Å3": {"Mg": 5.7, "Pd": 24.8, "Bi": 22.4}}, "structure": {"cell": {"a": 4.552, "b": 13.704, "c": 6.388}, "sites": [["Mg", "2a", 0, 0, 0], ["Mg", "4i", 0, 0.333, 0], ["Mg", "4j", 0, 0.3311, 0.5], ["Pd", "4l", 0, 0.5, 0.2341], ["Pd", "8n", 0, 0.1715, 0.2461], ["Bi", "2d", 0, 0, 0.5]], "relaxed_in": "r²SCAN", "starting_structure": "a calculated one from the Alexandria database"}, "ground_state": {"method": "r²SCAN", "program": "our DFT code", "energy_above_hull_meV_per_atom": 29, "magnetic_order": "none"}, "notes_on_the_results": {"notes": ["The remaining notes are on the crystal's structure and ground state.", "The crystal's relaxation began in space group P2/m with 12 atoms in the primitive cell, and ended within 0.03 Å of the higher symmetry of space group Cmmm."]}, "run_times": {"this_property": ["Our DFT code, r²SCAN single point with Bader charges (12 atoms, 432 k-points): 40 s on 4 vCPUs (AMD EPYC)."]}}